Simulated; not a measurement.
{"formula": "Co2O3F", "space_group": "Cmce", "property": "magnetic ordering temperature, exchange couplings and magnons", "method": {"name": "r²SCAN+U (U = 2.3 eV on Co) fit to collinear orders' energies, with a classical Monte Carlo", "program": "The DFT code and UppASD 6.0.2", "known_error": "On oxides and fluorides with a U it was mostly too low, and came within a quarter of the measured ordering temperature for 7 of 9 in our first test but only 1 of 11 in a second, where it gave 0.1 to 2 times the measured one, and it was far too high for a ferromagnetic iodide."}, "notes": ["These values belong to the calculated collinear order, which may well not be the real one, and another order would have others.", "The couplings are from the energies of collinear orders, with the relaxed crystal held. 24 runs were made, in cells of up to 48 atoms. The k-meshes have 45 to 96 points.", "The Curie–Weiss temperature is much rougher than an ordering temperature, and can have the wrong sign where couplings compete.", "A coupling's neighbours are the number of such pairs that an atom of its first site has, on average.", "With a U the couplings and magnons may still be too strong. Classical spins order too low, which can hide that in the temperature.", "An element's sites are numbered as they come in the structure.", "The remaining notes are on the crystal's structure and ground state.", "In our tests on oxides, the gap in r²SCAN with a U missed measured ones by 0.5 eV on average, and was about as often too wide as too narrow.", "r²SCAN+U can choose the wrong magnetic order, or give one to a crystal that really has none."], "caution": "Some of these results are doubtful; see the notes after them.", "values": {"neel_temperature_K": null, "mean_field_temperature_K": null, "curie_weiss_temperature_K": -708, "model_keeps_the_order": null, "magnon_bandwidth_meV": null, "mean_spins_with_what_they_induce_μB": {"Co1": 3.0, "Co2": 4.0}, "chief_couplings": [{"pair": "Co1–Co1", "distance_Å": 3.03, "neighbours": 2, "spins": "parallel", "J_meV": -10.2}, {"pair": "Co1–Co2", "distance_Å": 3.36, "neighbours": 2, "spins": "opposed", "J_meV": -37.3}, {"pair": "Co1–Co2", "distance_Å": 3.36, "neighbours": 2, "spins": "opposed", "J_meV": -36.5}, {"pair": "Co1–Co2", "distance_Å": 3.77, "neighbours": 2, "spins": "parallel", "J_meV": -7.4}, {"pair": "Co2–Co2", "distance_Å": 4.09, "neighbours": 1, "spins": "opposed", "J_meV": -15.9}, {"pair": "Co2–Co2", "distance_Å": 5.35, "neighbours": 4, "spins": "opposed", "J_meV": -3.7}]}, "structure": {"cell": {"a": 6.055, "b": 11.972, "c": 6.461}, "sites": [["Co", "8e", 0.25, 0.1245, 0.25], ["Co", "8f", 0, 0.1256, 0.715], ["O", "8e", 0.25, 0.2707, 0.25], ["O", "8e", 0.25, 0.4784, 0.25], ["O", "8f", 0, 0.1238, 0.4299], ["F", "8f", 0, 0.1255, 0.0304]], "relaxed_in": "r²SCAN+U (U = 2.3 eV on Co)", "starting_structure": "a calculated one from the Materials Project"}, "ground_state": {"method": "r²SCAN+U", "program": "dft", "energy_above_hull_meV_per_atom": 179, "magnetic_order": "antiferromagnetic", "kind_of_order_is_decided_in_this_method": false}, "notes_on_the_results": {"notes": ["They are fitted to E = −Σ J e·e over pairs of unit vectors, so a positive J favours parallel spins. There are 16 couplings, out to 5.4 Å, which take in those of longer bonds. Of the couplings, 10 are too small to tell from none, and taken as none. The fit misses the energies by 4.8 meV per spin, where those energies span 170 meV per spin. With only 7 of the couplings it misses by 5.5, so the others may be standing in for something else, and the results are rough.", "All of one atom's couplings add up to: Co1 +112, Co2 +163 meV. In such a sum each counts as positive where it favours this order. In the model, parallel spins lie 163 meV per spin above this order, with the structure held.", "Cooled in UppASD, the model ends in a spiral or canted state, 1.3 meV per spin below this order. That gain is 1.8% of the cooled state's energy. In that state the Co1–Co2 pairs at 3.77 Å that are parallel in this order have a mean cosine of −0.02, and the Co2–Co2 pairs at 5.35 Å that are opposed in this order have a mean cosine of −0.17. The gain is under twice what the fit misses its own energies by, so it doesn't show which state is really lower.", "In a classical Monte Carlo (UppASD) the cooled state orders at 249 K, against 546 K in mean field. Since that state isn't the collinear order that was calculated, neither of its temperatures is given as a value.", "With the same couplings, quantum spins that all had one S would have mean-field and Curie–Weiss temperatures (S + 1)/S times as large as these classical ones. But the model's moments differ in size, and if the real spins do too, no such factor holds.", "Once relaxed, the crystal with parallel spins lies only 17.7 meV per spin above this order, which is far less than in the model. So that state has another structure or other moments, which the model leaves out.", "The remaining notes are on the crystal's structure and ground state.", "Another structure of this formula, one from the Materials Project in space group C2/m, lies 9 meV per atom below the crystal."]}, "run_times": {"this_property": ["r²SCAN+U single point, 24 runs (spin-polarised): from 10 s (24 atoms, 96 k-points) to 57 s (48 atoms, 48 k-points) on 16 vCPUs, summing to 10 min.", "UppASD, classical Heisenberg Monte Carlo temperature scan with the model's ground state (8 spins and 38 couplings per cell, supercells of some thousands of spins): 56 s on 16 vCPUs (AMD EPYC).", "Together these used 3.0 vCPU-hours."]}}